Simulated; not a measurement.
{"formula": "Sc3MgAl12", "space_group": "P4/mmm", "property": "Bader charges", "method": {"name": "r²SCAN, with Bader's analysis of the density", "program": "our DFT code", "known_error": "In our tests on over 100 crystals, our DFT code's and VASP's mean charges of an element differed by 0.01 e in the median, and by about 0.3 e at most, in perchlorates, where our DFT code's match a calculation with all the electrons."}, "notes": ["Sites are numbered by element in the order of the structure's list, and are given only where an element's atoms differ by 0.05 e or more.", "A Bader charge is not an oxidation state: in a salt it's usually smaller, and in an alloy it also counts how the atoms share the space.", "Our own script averages the atoms' charges, and gives any maximum of the density on a bond between two like atoms of a non-metal or metalloid to those atoms.", "Electrons between the atoms, as in an electride, count as an atom's unless the density has a maximum there."], "values": {"mean_charges_e": {"Sc": 1.27, "Mg": 1.58, "Al": -0.45}, "charges_of_unlike_sites_e": {"Al1": -0.42, "Al2": -0.65, "Al3": -0.41, "Al4": -0.43, "Al5": -0.44}, "mean_basin_volumes_Å3": {"Sc": 11.5, "Mg": 5.7, "Al": 19.5}}, "structure": {"cell": {"a": 4.086, "c": 16.395}, "sites": [["Sc", "1a", 0, 0, 0], ["Sc", "2g", 0, 0, 0.2491], ["Mg", "1b", 0, 0, 0.5], ["Al", "1c", 0.5, 0.5, 0], ["Al", "1d", 0.5, 0.5, 0.5], ["Al", "2h", 0.5, 0.5, 0.2496], ["Al", "4i", 0, 0.5, 0.1247], ["Al", "4i", 0, 0.5, 0.3754]], "relaxed_in": "r²SCAN", "starting_structure": "a calculated one from the Alexandria database"}, "ground_state": {"method": "r²SCAN", "program": "our DFT code", "energy_above_hull_meV_per_atom": 17, "magnetic_order": "none"}, "run_times": {"this_property": ["Our DFT code, r²SCAN single point with Bader charges (16 atoms, 768 k-points): 10 s on 16 vCPUs (AMD EPYC)."]}}